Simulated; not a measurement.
{"formula": "Ca3Au8In", "space_group": "R3m", "property": "orbital make-up of the electronic states", "method": {"name": "r²SCAN, with Löwdin's projections of the states", "program": "our DFT code", "known_error": "In our tests on 61 crystals, our DFT code and VASP agreed within 0.05 eV on a centre and 1 point on a share nine times in ten, but another choice of orbitals often changes a share by 10 to 60% of itself, and typically moves a centre by 0.1 eV, or by 0.3 for an early metal's d and 0.7 for a metal's p."}, "notes": ["Our DFT code projects the states on free atoms' orbitals, made orthogonal by Löwdin's method, and our own script averages over energy, so counts and shares are approximate.", "A shell's centre is the mean energy of the middle 80% of its filled states, over all its element's atoms, and its marks are the means around their 10% and 90% points. Its count includes its share of the bonds, so a formally empty shell has one too.", "Energies are from the Fermi level, and states are counted down to −12 eV, or −17 for In 5s and In 5p. A shell may have gaps between its marks, so its centre is a mean and needn't be a level. Weight in a distant band can pull a mark far out, and the centre too.", "Densities of states are of both spins, and are converged to about 5%, except beside narrow peaks and in dips. Those at the Fermi level are averaged over about 0.1 eV, so beside a steep edge they take in its tail.", "The empty d shell of Ca is projected on for the shares, and not for the counts.", "The d shell of Ca is wide enough to take in part of the neighbours' states, so its weight at the Fermi level can be too high.", "These states are calculated without spin–orbit coupling, which would split Au 5d and In 5p."], "caution": "Some of these results are doubtful; see the notes after them.", "structure": {"cell": {"a": 5.6, "c": 27.66}, "sites": [["Ca", "3a", 0, 0, 0], ["Ca", "3a", 0, 0, 0.1293], ["Ca", "3a", 0, 0, 0.5144], ["Au", "3a", 0, 0, 0.3184], ["Au", "3a", 0, 0, 0.8186], ["Au", "9b", 0.1655, 0.8345, 0.4032], ["Au", "9b", 0.168, 0.832, 0.9007], ["In", "3a", 0, 0, 0.6369]], "relaxed_in": "r²SCAN", "starting_structure": "a calculated one from the Alexandria database"}, "values": {"filled_shells": {"Au 5d": {"electrons_per_atom": 9.7, "centre_eV": -4.8, "lower_mark_eV": -6.4, "upper_mark_eV": -3.1}, "In 5s": {"electrons_per_atom": 1.6, "centre_eV": -5.09, "lower_mark_eV": -7.7, "upper_mark_eV": -1.8}, "In 5p": {"electrons_per_atom": 2.7, "centre_eV": -2.63, "lower_mark_eV": -6.4, "upper_mark_eV": -0.2}}, "states_at_the_fermi_level_per_eV_per_atom": 0.42, "mean_states_per_eV_per_atom_in_ranges_from_the_fermi_level": {"−1.5 to 0 eV": 0.33, "−0.3 to 0 eV": 0.4, "0 to 0.3 eV": 0.39, "0 to 1.5 eV": 0.42}, "shares_at_the_fermi_level_percent": {"Ca 3d": 22, "In 5p": 18, "Au 5d": 17, "In 5s": 2, "the rest": 41}, "states_at_the_fermi_level_per_eV_per_atom_of_its_element": {"Ca 3d": 0.37, "Au 5d": 0.11, "In 5s": 0.078, "In 5p": 0.9}}, "ground_state": {"method": "r²SCAN", "program": "our DFT code", "energy_above_hull_meV_per_atom": 93, "magnetic_order": "none"}, "notes_on_the_results": {"notes": ["Within 1.5 eV of the Fermi level the density of states, per eV and atom and averaged over about 0.1 eV, is highest (0.48) at +0.35 eV. Within 1.5 eV of the Fermi level it is lowest (0.25) at −1.15 eV.", "The rest of the states lies in shells that aren't named, such as most elements' outer s, or in no orbital, as between the atoms. At the Fermi level it is so large that the named shells are a poor description. Most metals' empty p shells aren't projected on, so their neighbours' counts and shares take in part of that weight."]}, "run_times": {"this_property": ["Our DFT code, r²SCAN single point with density of states, 2 runs (12 atoms, 8×8×8 k-mesh, 14×14×14 k-mesh for the density of states): 72 s to 2.2 min each on 16 vCPUs.", "Of these, the runs added for the analysis of the shells (methods run: r²SCAN) used 36 vCPU-minutes.", "Of these, the runs added for the analysis of the Fermi level (methods run: r²SCAN) used 19 vCPU-minutes.", "A calculation may also rest on runs that weren't added for it."]}}